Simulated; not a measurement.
{"formula": "Rb3Cr2SnBr9", "space_group": "P-3m1", "property": "magnetic ground state among collinear orders", "method": {"name": "r²SCAN+U+rVV10 (U = 1 eV on Cr)", "program": "dft", "known_error": "On oxides and halides with a U in our tests, it told rightly whether a magnet has a net moment or is an antiferromagnet in 158 of 184, missed measured ordered moments by 0.3 μB on average, and gave an order to 10 of 11 that really have none. Its competing phases and elements may have used any of our builds. Put on one zero, their energies agreed within 0.13 meV per atom in nine of ten, but about one magnetic run in fifty ended in another state."}, "notes": ["The moments are spins alone, and a site's is that within a sphere whose radius is about 0.4 of its atom's shortest bond.", "The values with spin–orbit coupling rest on a further run, with no atom moved and the spins started along c. All the others leave it out.", "The polarisation is averaged over about 0.1 eV."], "caution": "Some of these results are doubtful; see the notes after them.", "structure": {"cell": {"a": 7.624, "c": 9.408}, "sites": [["Rb", "1a", 0, 0, 0], ["Rb", "2d", "1/3", "2/3", 0.3258], ["Cr", "2d", "1/3", "2/3", 0.846], ["Sn", "1b", 0, 0, 0.5], ["Br", "3e", 0.5, 0, 0], ["Br", "6i", 0.1738, 0.8262, 0.6801]], "relaxed_in": "r²SCAN+U+rVV10 (U = 1 eV on Cr)", "starting_structure": "a calculated one from the Alexandria database"}, "values": {"magnetic_order": "ferromagnetic", "kind_of_order_is_decided_in_this_method": true, "net_moment_μB_per_formula_unit": 8.0, "magnetisation_T": 0.2, "site_moments_μB": {"Cr": 3.69}, "spin_polarisation_at_fermi_level_percent": 100, "whole_band_gap_of_the_insulating_spin_eV": 3.53, "with_spin_orbit": {"sizes_of_spin_moments_μB": {"Cr": 3.69}, "net_spin_moment_μB_per_formula_unit": 8.0}, "without_it_on_the_same_k_points": {"sizes_of_spin_moments_μB": {"Cr": 3.69}, "net_spin_moment_μB_per_formula_unit": 8.0}, "list_of_orders": [{"order": "parallel spins", "energy_meV_per_magnetic_atom": 0}, {"order": "spins opposed in none of the Cr–Cr pairs at 5.27 Å and all at 7.86 Å", "energy_meV_per_magnetic_atom": 40}, {"order": "spins opposed in 1/6 of the Cr–Cr pairs at 5.27 Å and 1/3 at 7.86 Å", "energy_meV_per_magnetic_atom": 42}, {"order": "spins opposed in 1/3 of the Cr–Cr pairs at 5.27 Å and 2/3 at 7.86 Å", "energy_meV_per_magnetic_atom": 64}, {"order": "spins opposed in all of the Cr–Cr pairs at 5.27 Å and none at 7.86 Å", "energy_meV_per_magnetic_atom": 213}]}, "ground_state": {"method": "r²SCAN+U+rVV10", "program": "dft", "energy_above_hull_meV_per_atom": 42}, "notes_on_the_results": {"notes": ["By their coarse meshes of k-points, the list's energies can be several meV off.", "The pairs that Br bridges at over 140° are Cr–Br–Cr at 5.27 Å (180°).", "This is the lowest state found from nine collinear starts. The list's distances and energies, per Cr, are from rougher runs with fewer k-points, on the structure relaxed from parallel spins. With the full k-points, and relaxed only where that promised a gain, the best other state lies 45 meV per Cr higher. The list leaves out further states, from +87 up.", "The Cr ions lie on a symmetry axis and, by a rough count from the net moment, may have their d level partly filled, and no run started from a Jahn–Teller distortion that alternates from ion to ion. So r²SCAN+U+rVV10 could have missed a gap that needs such a distortion, or an order of the orbitals or charges.", "The electrons with a U may settle in several states, and this is the lowest that a search found in this cell.", "The ground state's Fermi level lies about 0.7 eV above a gap of about 0.6 eV, with 2 electrons between them for every 15 atoms, and about 1.4 eV below a gap of about 0.4 eV, with 2 holes between them for every 15 atoms. It is a half-metal, with its gap in the minority spin.", "The crystal comes out as a metal with its U, which suits insulators: a U favours moments, and an order of charges or orbitals that would open a gap can be missed."]}}